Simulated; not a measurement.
{"formula": "Te2Br", "space_group": "Cm", "property": "relaxed structure and formation energy", "method": {"name": "r²SCAN+rVV10", "program": "dft", "known_error": "On crystals of molecules or chains in our tests, it missed measured formation enthalpies by 0.07 eV per atom and volumes by 3% on average. Its competing phases and elements may have used any of our builds. Put on one zero, their energies agreed within 0.13 meV per atom in nine of ten, but about one magnetic run in fifty ended in another state."}, "notes": ["The values with spin–orbit coupling rest on a further run, with no atom moved. All the others leave it out.", "The hull is built from a list of measured and predicted phases of these elements, in the same method. Most of those were relaxed by a learned potential and then loosely by DFT, which in a few left the potential's cell as it was.", "A label such as Te1 counts that element's sites, in the structure's order.", "With spin–orbit coupling a gap in r²SCAN+rVV10 is usually too narrow, so it needn't be nearer the real one than the gap without."], "caution": "Some of these results are doubtful; see the notes after them.", "values": {"formation_energy_eV_per_atom": -0.168, "energy_above_hull_meV_per_atom": 15, "cohesive_energy_eV_per_atom": 2.33, "band_gap_eV": 0.74, "gap_is_direct": false, "least_direct_gap_eV": 0.82, "density_g_per_cm3": 5.48, "volume_Å3_per_atom": 33.87, "magnetic_order": "none", "formation_energy_with_spin_orbit_eV_per_atom": -0.168, "band_gap_with_spin_orbit_eV": 0.62, "least_direct_gap_with_spin_orbit_eV": 0.69, "dimensions_of_bonding": 1, "is_polar": true, "nearest_neighbours_Å": {"Te–Te": 2.83, "Te–Br": 2.96}, "neighbours": {"Te1": "3 Te (2 at 2.83 and 1 at 3.03 Å)", "Te2": "3 Te (2 at 2.85 and 1 at 3.03 Å)", "Te3": "2 Te at 2.83 Å and 2 Br at 3.03 Å", "Te4": "2 Te at 2.85 Å and 2 Br at 2.96 Å", "Br1": "2 Te at 3.03 Å (83° apart)", "Br2": "2 Te at 2.96 Å (85° apart)"}, "lowest_mixture_of_other_formulas": [{"formula": "Te3Br2", "space_group": "P2_1/c", "share_of_atoms": 0.833, "formation_energy_eV_per_atom": -0.211, "structure_is_by_analogy": true}, {"formula": "Te", "share_of_atoms": 0.167}], "energy_above_that_mixture_meV_per_atom": 8}, "measured": ["Measured on Te2Br (phase not stated): band gap 0.6 eV (single crystal, electrical conductivity vs temperature).", "Measured on Te2Br (Pnma): density 5.61 g/cm³ (single crystal, observed density, direct density measurement).", "Measured on Te2Br (orthorhombic, Pnma): density 5.8 g/cm³.", "Measured on Te2Br (Pnma): density 5.8 g/cm³ (single crystal, X-ray density, X-ray diffraction).", "Measured on Te2Br (phase not stated): formation enthalpy -48.2 kJ/mol (298 K, e.m.f. of galvanic cells).", "Measured on Te2Br (phase not stated): formation enthalpy -48.22 kJ/mol (298.15 K, e.m.f.).", "Measured on Te2Br (phase not stated): optical gap 0.6 eV (powder, diffuse reflectance).", "Measured on Te2Br (Pnma): volume 31.98 Å³/atom (diffraction)."], "structure": {"cell": {"a": 13.764, "b": 4.012, "c": 9.011, "beta": 125.22}, "sites": [["Te", "2a", 0, 0, 0], ["Te", "2a", 0.2038, 0, 0.3996], ["Te", "2a", 0.3622, 0, 0.0185], ["Te", "2a", 0.6078, 0, 0.5049], ["Br", "2a", 0.7184, 0, 0.0681], ["Br", "2a", 0.9914, 0, 0.5947]], "relaxed_in": "r²SCAN+rVV10", "before_relaxation": {"source": "a calculated one from the Alexandria database", "space_group": "Cm", "cell": {"a": 14.233, "b": 4.054, "c": 8.859, "beta": 108.83}, "sites": [["Te", "2a", 0, 0, 0], ["Te", "2a", 0.1266, 0, 0.345], ["Te", "2a", 0.3615, 0, 0.0179], ["Te", "2a", 0.5235, 0, 0.4606], ["Br", "2a", 0.7099, 0, 0.0365], ["Br", "2a", 0.9121, 0, 0.578]]}}, "notes_on_the_results": {"notes": ["DFT reaches this structure both by itself and after a learned potential has taken the relaxation's first steps. No distortion of lower symmetry was looked for, except any that an order of spins or orbitals brings, so the crystal may be unstable against one.", "The crystal's relaxation moved far from the starting structure.", "The strongest bonds, judged by their lengths, form chains, and the shortest contact between those is Te–Br at 3.36 Å.", "The formation energy is relative to trigonal Te and solid Br₂.", "The crystal lies 15 meV per atom above another structure of this formula, a measured one (COD 1527657) in space group Pnma. That structure has a formation energy of −0.183 eV per atom and 33.3 Å³ per atom, and is listed with 24 atoms in its primitive cell. On its own mesh of k-points, that structure's gap is 0.6 eV in r²SCAN+rVV10 (a full calculation, which looks between those k-points, may find it up to 1 eV narrower, or closed).", "No moments survive from a start with parallel spins.", "The band gap is indirect, from the zone-boundary point k = (1, 0, −0.5) to a point near k = (0.06, 0.48, 0.2). The least direct gap lies at the zone-boundary point k = (1, 0, −0.5). Here k is in the reciprocal axes of the conventional cell.", "At its size, the gap in r²SCAN+rVV10 is typically 20 to 40% too narrow, by our tests, and can be under half the real one."]}, "run_times": {"relaxation_and_ground_state": ["The learned potential PET-MAD, first guess at the structure, which DFT may not use (6 atoms): 12 s on 4 vCPUs (AMD EPYC).", "r²SCAN+rVV10 single point, 3 runs (6 atoms): from 17 s (36 k-points, spin-polarised) to 35 s (48 k-points, spin-polarised) on 4 vCPUs (Intel Xeon), summing to 72 s.", "r²SCAN+rVV10 relaxation, 4 runs (6 atoms): from 7 s (108 k-points, 2 steps) to 42 s (108 k-points, 18 steps) on 16 vCPUs, summing to 73 s.", "r²SCAN+rVV10 relaxation, 3 runs (6 atoms): from 20 s (48 k-points, 5 steps) to 36 s (30 k-points, 13 steps) on 4 vCPUs (Intel Xeon), summing to 87 s.", "r²SCAN+rVV10 single point with band energies (6 atoms, 120 k-points, bands at 183 k-points): 15 s on 16 vCPUs (Intel Xeon).", "r²SCAN+rVV10 single point with band energies, 3 runs (6 atoms, 120 k-points): from 19 s (bands at 45 k-points) to 29 s (bands at 6 k-points) on 4 vCPUs (Intel Xeon), summing to 72 s.", "r²SCAN+rVV10+SOC single point with band energies, 2 runs (6 atoms, 60 k-points): 14 s (bands at 10 k-points) and 57 s (with a search for the band edges over many further k-points) on 16 vCPUs (Intel Xeon).", "Together these used 59 vCPU-minutes."]}}